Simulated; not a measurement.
{"formula": "AgGaSe2", "space_group": "I-42d", "property": "vacancy", "of": {"defect": "Ag vacancy", "charge": 0}, "method": {"name": "r²SCAN supercell, relaxed in a fixed cell", "program": "dft", "known_error": "In 25 pure metals the vacancy's energy was 0.3 eV from the measured one on average and up to 1.1 eV off, and five vacancies other than O's in compounds with a gap were 0.2 to 1.1 eV too low; no alloy or metallic compound was checked, and of magnetic compounds only two oxides, whose O vacancies were 0.3 and 0.9 eV too high."}, "notes": ["It is in a supercell of 64 atoms that repeats every 12.0 Å.", "In the compound the chemical potential of Ag is at most its element's, and wherever it is lower, the vacancy costs less by as much.", "This functional tends to spread holes that may really be localised, with a distortion and a deep level, and no starting structure was made to localise a single one.", "Only the neutral defect was calculated, though in a crystal with a gap a charged one may cost less.", "The remaining notes are on the crystal's structure and ground state.", "r²SCAN puts Cu's and Ag's filled d levels too high, so such a compound's gap is typically 0.6 to 1.1 eV too narrow, and can close."], "caution": "Some of these results are doubtful; see the notes after them.", "structure": {"cell": {"a": 6.016, "c": 10.995}, "sites": [["Ag", "4a", 0, 0, 0], ["Ga", "4b", 0, 0, 0.5], ["Se", "8d", 0.2823, 0.25, 0.125]], "relaxed_in": "r²SCAN", "starting_structure": "a measured one from the Crystallography Open Database"}, "values": {"formation_energy_with_its_atom_put_in_its_element_eV": 0.66, "the_same_with_no_atom_moved_eV": 0.97, "element_as": "fcc Ag (space group Fm-3m)", "change_of_net_moment_muB": null}, "ground_state": {"method": "r²SCAN", "program": "dft", "energy_above_hull_meV_per_atom": 0, "magnetic_order": "none"}, "notes_on_the_results": {"notes": ["Relaxing moves the nearest atoms: 4 Se by 0.19 Å inwards.", "It has no moment in this cell, where both spins share an odd number of electrons equally, though a lone vacancy would have at least one unpaired. The crystal's gap in r²SCAN is 0.84 eV, and the vacancy leaves 1.0 holes in the valence band or near it. Electrons or holes crowd the band of so small a cell, and an estimate of that, 0.16 eV, has been taken off the energy. Even so, the vacancy's energy can lie 0.5 eV from a lone one's.", "A learned potential (PET-OMat) gave DFT its first guess, and found no other low minimum by pushing the atoms around this vacancy."]}, "run_times": {"this_property": ["The learned potential PET-OMat, relaxations of a supercell with a vacancy (63 atoms, 1 defect position): 35 s on 16 vCPUs (AMD EPYC).", "r²SCAN relaxation in a fixed cell, 2 runs (2×2×2 k-mesh, 4 steps): 31 s (63 atoms) and 43 s (64 atoms) on 16 vCPUs (AMD EPYC).", "r²SCAN single point, 4 runs (63 atoms): from 19 s (2×2×2 k-mesh) to 44 s (3×3×3 k-mesh) on 16 vCPUs (AMD EPYC), summing to 2.4 min.", "r²SCAN single point (8 atoms, 4×4×4 k-mesh): 5 s on 4 vCPUs (Intel Xeon Platinum 8559C).", "Together these used 67 vCPU-minutes.", "Its runs, timed or not, include those on the perfect crystal, but not any shared ones behind its element's energy."]}}